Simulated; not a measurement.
{"property": "core-level binding energies and their shifts (XPS)", "surface": "aminated monoclinic HfO₂(001), with 3.8 bridging NH₂ and 3.8 bridging OH per nm²", "species": "H2O (water), after a reaction on the surface. It is split into OH (bonded to the surface's Hf) and H (bonded to the surface's N). Within the adsorbate 1 O–H bond opened. Within the slab 1 Hf–N bond opened.", "structure_from": "r²SCAN+rVV10 in our DFT code relaxed it, after a search with a learned potential. That search was for the whole adsorbate and met this product on the way, so other products may lie lower, and the barrier to it wasn't calculated. In that functional it lies at -1.62 eV from the clean slab and the free adsorbate.", "series": ["Core levels of the products of the adsorption of the hydrides of C, N, O and F on aminated monoclinic HfO₂(001), with 3.8 bridging NH₂ and 3.8 bridging OH per nm², changing the element", "Core levels of the products of the adsorption of water and the alcohols, ROH, on aminated monoclinic HfO₂(001), with 3.8 bridging NH₂ and 3.8 bridging OH per nm², changing the group R", "Core levels of the products of the adsorption of OHx on aminated monoclinic HfO₂(001), with 3.8 bridging NH₂ and 3.8 bridging OH per nm², changing the number of H", "Core levels of the products of the adsorption of oxidants on aminated monoclinic HfO₂(001), with 3.8 bridging NH₂ and 3.8 bridging OH per nm², changing the oxidant", "Core levels of the products of the adsorption of H2O on monoclinic HfO₂(001), changing how the surface is ended"], "slab": "The slab was cut from the bulk crystal, with 4 trilayers, of which the lowest is held. NH₃ was split on it, at places that were sought with the learned potential PET-MAD and ranked in r²SCAN+rVV10. Its back has the same ending, which is held too. Here its cell has 26 H, 8 N, 65 O and 32 Hf in all, on 1.06 nm², which makes 0.95 of the added species per nm². The clean face is metastable, as a rearranged form of a slab of 128 atoms lies about 0.5 eV lower in r²SCAN+rVV10.", "definition": "A binding energy is the energy that takes one electron out of that atom's core shell, with the other electrons relaxed and the nuclei held, as in the main line of an X-ray photoelectron spectrum (XPS). It counts from the clean face's vacuum level, with the substrate's own lines held where they are on the clean face, as spectra are aligned in practice. A measured spectrum counts from the sample's Fermi level, and so lies several eV lower, so it's the distances between the lines here, the substrate's included, that compare with one. A shift is this line less the other, so that a positive one is a higher binding energy. Its initial-state part is the change in the depth of the shell's Kohn–Sham level without a hole, and its final-state part is the rest, which is negative where the hole is better screened. Satellites, multiplets and vibrations are left out.", "method": "Plane-wave PAW DFT in VASP 6.6.1, in r²SCAN, HSE06 and PBEsol, all on that one structure, with a cutoff of 450 eV, real-space projectors, Gaussian smearing of 0.05 eV, the Γ point, and the Coulomb kernel cut off across the vacuum. The PAW files are H, N_GW, O and Hf_sv_GW. Each energy is the difference of two self-consistent total energies, with and without the hole (ΔSCF). The hole is spherical and has no spin, and the rest of the core is frozen. The runs have no spin. The electron leaves the slab. Our own classical correction turns the thin slab, with a hole in every cell, into a thick solid with one hole. It treats the hole as a charge in a layered dielectric (after Komsa and Pasquarello, Phys. Rev. Lett. 110, 095505, 2013), whose permittivity is the slab's own answer to a field in r²SCAN. With a hole the bands' fillings are held, with few or no empty bands, so VASP's warnings of too few bands and of their order are expected. The energy is minimised until a step gains under 3 meV, or for at most 16 steps (twice, if those still gain over 30), in PBEsol from the ground state's orbitals, and then in each other functional from the last one's. That aims at the state which grows out of the ground state, though where the hole pulls an empty level down, electrons can drift into it. Charges are Bader's, from critic2, and count the hole's own. They're only a rough guide to a shift, since a hole makes its atom's basin swell, and the border between two atoms of one element moves easily. So a species' gain of Bader electrons overstates what the hole draws from the slab, most of all where its atom is bonded to the surface. A bond here is a distance within about 0.4 Å of the sum of two covalent radii.", "scale": "The calculation gives only differences, so each functional is made to match one measured line of each element, which no shift depends on: O 1s at 539.9 eV in H2O gas (as given by Ozaki et al., 2016); Hf 4f7/2 at 14.2 eV from the Fermi level in hafnium (as given by the X-Ray Data Booklet), with HSE06 made to match r²SCAN on HfCl4 gas instead; N 1s at 405.52 eV in NH3 gas (as given by Jana and Herbert, 2023). ", "known_errors": "Our lab check was on OH, water and small molecules on oxides, half of them on TiO₂. r²SCAN missed 14 measured shifts between two lines of one element in one sample by 0.30 eV on average, or 11% of their mean size (HSE06 by 0.31 eV and PBEsol by 0.29 eV), and by 1.1 at most, and had the right sign in 14 of the 14 of 0.2 eV or more. It missed 4 distances between lines of unlike elements by 0.34 eV on average, or 0.16% (HSE06 by 0.26 eV and PBEsol by 0.53 eV), and by 0.5 at most. That met our own marks. It had no case like this one, with such a species on this sort of substrate, so these values' errors may be larger. A transition metal's own line in a compound is less sure: r²SCAN missed 6 measured shifts of Ti, Cr, Fe and Co between gases by 0.45 eV on average, or 18% (HSE06 by 0.30 eV). The scale of Hf is set in a metallic crystal, and carries over to other materials less well. On such scales r²SCAN's binding energies of gases were off from measurements by -0.1 to +0.1 eV for Sn, -1.2 to -0.3 eV for Ti, -1.1 to -0.3 eV for Cr, +0.3 to +0.4 eV for Fe and +0.2 to +0.9 eV for Co (at most 0.3%), and no other element was tested. A distance between such a line and another element's has that error too, and shifts between like compounds should be surer. On the molecules by which we chose the PAW files, r²SCAN's shifts differed on average from those of all-electron PySCF, whose whole core relaxes, by 0.03 eV for O (2%; 8 molecules; 0.05 eV in the final-state part alone), 0.04 eV for Hf (2%; 3 molecules; 0.25 eV in the final-state part alone) and 0.04 eV for N (1%; 8 molecules; 0.02 eV in the final-state part alone). In tests on a few insulators and semiconductors, a line moved by 0.03 eV on average and 0.16 at most with the holes twice as far apart, at the same coverage (21 holes, in PBEsol); by 0.03 eV on average and 0.10 at most with a thicker slab (9 holes, in PBEsol); by 0.01 eV on average and 0.08 at most with a finer k-mesh (15 holes, in PBEsol); by 0.03 eV on average and 0.13 at most with a cutoff of 600 eV and exact projectors (9 holes, in r²SCAN). Between our thin slabs of one compound, the distance of the substrate's own lines from each other varies by up to about 0.4 eV (0.7 in SrTiO₃). No shift of a surface species from a free molecule was checked against measurements, and such a one also has the error of the face's vacuum level. The lines are for this coverage, and include the field of the species in the other cells. In three PBEsol tests outside metals, a quarter of the coverage moved a line by 0.14 to 0.37 eV, or 14 to 27% of the species' change to the vacuum level. A line also depends on its structure: bonds 0.02 Å shorter moved one molecule's Hf 4f by 0.22 eV.", "substrate": {"about": "Its own lines are of a hole on one atom near the clean slab's middle, which is only 5 Å under its outermost atoms, moved by their initial-state shifts to the mean of that element's atoms there.", "binding_energy_eV": {"Hf 4f7/2": {"r²SCAN": 20.8, "HSE06": 20.77, "PBEsol": 20.41}, "O 1s": {"r²SCAN": 534.71, "HSE06": 534.7, "PBEsol": 534.81}}, "standard_deviation_of_those_atoms'_levels_in_r²SCAN_eV": {"Hf": 0.02, "O": 0.16}, "electronic_permittivity_in_the_slab's_middle_in_r²SCAN": 4.3, "change_of_the_vacuum_level_from_the_clean_face's_in_r²SCAN_eV": -0.44}, "lines": [{"line": "O 1s", "atom": "O1", "which_is": "O in OH, bonded to H, and to 2 Hf of the surface", "atoms_like_it_with_itself": 1, "bond_lengths_ang": {"H": [0.96], "surface Hf": [2.15, 2.21]}, "height_over_the_clean_face's_outermost_heavy_atom_ang": -0.1, "binding_energy_eV": {"r²SCAN": 535.9, "HSE06": 535.88, "PBEsol": 535.91}, "shifts": [{"from": "the substrate's own line", "eV": {"r²SCAN": 1.19, "HSE06": 1.19, "PBEsol": 1.1}, "initial-state_part_in_r²SCAN_eV": 0.09, "final-state_part_in_r²SCAN_eV": 1.1}, {"from": "free H2O's O bonded to 2 H", "eV": {"r²SCAN": -4.0, "HSE06": -4.02, "PBEsol": -3.99}, "initial-state_part_in_r²SCAN_eV": -0.79, "final-state_part_in_r²SCAN_eV": -3.21}], "in_r²SCAN": {"bader_charge_without_and_with_the_hole_e": [-1.29, -0.79], "species'_gain_of_bader_electrons_with_the_hole": 0.31, "correction_for_the_hole's_images_already_included_eV": 3.07}}, {"line": "Hf 4f7/2", "atom": "Hf2", "which_is": "surface Hf bonded to 6 O, and to O of the species", "atoms_like_it_with_itself": 1, "bond_lengths_ang": {"O": [2.04, 2.05, 2.15, 2.2, 2.2, 2.27], "species O": [2.21]}, "height_over_the_clean_face's_outermost_heavy_atom_ang": -1.6, "binding_energy_eV": {"r²SCAN": 20.93, "HSE06": 20.91, "PBEsol": 20.54}, "shifts": [{"from": "the substrate's own line", "eV": {"r²SCAN": 0.13, "HSE06": 0.14, "PBEsol": 0.13}, "initial-state_part_in_r²SCAN_eV": -0.04, "final-state_part_in_r²SCAN_eV": 0.17}], "in_r²SCAN": {"bader_charge_without_and_with_the_hole_e": [2.65, 2.79], "correction_for_the_hole's_images_already_included_eV": 2.93}}, {"line": "N 1s", "atom": "N3", "which_is": "surface N bonded to 3 H and Hf", "atoms_like_it_with_itself": 1, "bond_lengths_ang": {"H": [1.01, 1.01, 1.02], "Hf": [2.4]}, "height_over_the_clean_face's_outermost_heavy_atom_ang": 1.0, "binding_energy_eV": {"r²SCAN": 405.1, "HSE06": 405.13, "PBEsol": 405.0}, "in_r²SCAN": {"bader_charge_without_and_with_the_hole_e": [-1.28, -1.28], "correction_for_the_hole's_images_already_included_eV": 3.31}}, {"line": "Hf 4f7/2", "atom": "Hf4", "which_is": "surface Hf bonded to 5 O and N, and to O of the species", "atoms_like_it_with_itself": 1, "bond_lengths_ang": {"O": [1.99, 2.06, 2.12, 2.17, 2.24], "N": [2.4], "species O": [2.15]}, "height_over_the_clean_face's_outermost_heavy_atom_ang": -1.2, "binding_energy_eV": {"r²SCAN": 20.77, "HSE06": 20.74, "PBEsol": 20.38}, "shifts": [{"from": "the substrate's own line", "eV": {"r²SCAN": -0.03, "HSE06": -0.03, "PBEsol": -0.03}, "initial-state_part_in_r²SCAN_eV": -0.23, "final-state_part_in_r²SCAN_eV": 0.2}], "in_r²SCAN": {"bader_charge_without_and_with_the_hole_e": [2.62, 2.77], "correction_for_the_hole's_images_already_included_eV": 2.97}}], "agreement_of_the_functionals": {"shifts_whose_sign_they_agree_on": 3, "shifts_whose_sign_they_disagree_on": 0, "other_shifts_within_0.1_eV_of_zero_in_one_or_more": 1, "their_mean_span": "0.03 eV, or 2% of the shifts' mean size"}, "clean_face's_top_atoms'_binding_energies_in_r²SCAN_eV": ["N bonded to 2 H and 2 Hf, 0.0 Å deep: 402.16", "Hf bonded to 5 O and N, 1.3 Å deep: 20.60", "O bonded to H and 2 Hf, 0.9 Å deep: 535.74", "Hf bonded to 6 O and N, 1.6 Å deep: 20.81", "O bonded to 2 Hf, 0.4 Å deep: 534.07", "O bonded to 3 Hf, 1.8 Å deep: 534.58", "O bonded to 4 Hf, 2.9 Å deep: 535.05"], "structure": {"about": "In Å, with z along the outward normal. The atoms with lines are numbered, and the rest of the species and the slab's nearest atoms follow.", "cell_ang": [[10.179, 0.0, 0.0], [0.0, 10.368, 0.0], [0.0, 0.0, 24.0]], "atoms": ["O1 0.00 0.00 0.00", "Hf2 -1.24 -1.02 -1.51", "N3 1.65 2.18 1.05", "Hf4 0.83 1.63 -1.14", "H 0.54 -0.72 0.33", "H 1.02 2.81 1.51", "H 1.64 1.31 1.57", "H 2.61 2.54 1.07", "O -0.73 2.60 -0.34", "O -0.55 -2.53 -0.33", "O -3.03 -2.00 -1.74", "O 2.04 3.19 -1.73", "O 0.28 0.16 -2.56", "O -2.41 0.64 -0.81", "O 2.70 0.57 -0.86", "O -2.01 -0.35 -3.45", "O -0.21 2.67 -2.84", "O -0.22 -2.52 -2.87", "H -1.79 1.34 -0.46", "H 3.31 1.29 -0.56", "H 0.80 -5.83 0.32", "O 2.07 -2.02 -1.75", "H -1.76 6.56 -0.47", "O 4.45 2.58 -0.33", "Hf -1.26 4.14 -1.50", "Hf 0.83 -3.58 -1.27", "Hf -3.71 -1.40 -3.77", "Hf 1.36 3.77 -3.75", "Hf 1.37 -1.39 -3.76"]}, "run_times": ["the ground state of a slab in VASP, in PBEsol and then r²SCAN and then HSE06, with its answer to a field (131 atoms): 1,844 s on 16 vCPUs (Intel Xeon).", "a core hole of a slab in VASP, in PBEsol and then r²SCAN and then HSE06, 4 runs (131 atoms): 1,411 to 2,082 s each on 16 vCPUs (AMD EPYC)."]}